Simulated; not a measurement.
{"material": "Mg on diamond(001)", "family": "contacts to diamond", "design": {"semiconductor": "diamond", "face": "(001)", "contact": "Mg", "termination": null}, "name": "Mg on diamond(001)", "semiconductor": "diamond", "semiconductor_face": "(001)", "contact": "Mg", "contact_structure": "hcp", "contact_space_group": "P6_3/mmc", "spin": "none, so any magnetic order is left out", "terminating_element": null, "segregated_element": null, "method": "Periodic cells of alternating semiconductor and contact, each with two interfaces and its own orientation of the contact, which takes the strain. The learned potential PET-MAD chose each cell's endings and arrangement. Our DFT code then relaxed all but the semiconductor's middle in r²SCAN (PAW, 480 eV). A barrier joins r²SCAN's Fermi level to the bulk's HSE06 band edges through the electrostatic potential in that middle, with spin–orbit coupling in the valence edge. It and the interface energy are means of the cell's two interfaces. The interface energy is against the bulk semiconductor and the strained contact, whose strain energy is the learned potential's, at the chemical potentials given, which are in the middle of any range that is left free, and against the pure element for any added atoms. That with no reservoir has each cell at the potentials that favour it least, of those that the two crystals allow. A relaxation has settled once its forces are under 0.12 eV/Å and the next step promises under 0.03 eV, or once they are under 0.35 eV/Å and two steps have gained under 0.03 eV.", "check_against_measurements": {"summary": "This method failed its comparison with measurements on such contacts. Against published hole barriers of 38 contacts on bare or terminated diamond, it was 0.62 eV off (root mean square), and 0.31 eV too high on average. The difference between two contacts or terminations was 0.66 eV off, which ties with the 0.67 eV of predicting none. Compounds and interface energies are unchecked. That comparison came before terminated faces were made to keep their order, and a rerun of most of those cases was no better. The calculated gap is 5.30 eV, against a measured 5.47 (as quoted by Baumann and Nemanich, Journal of Applied Physics 83, 2072, 1998). So these values are this method's, and aren't known to be a real contact's.", "properties": {}}, "notes": ["with one cell, the barrier is that of the arrangement found, and another search could give a different one", "every interface is clean and at 0 K; the search lets the outer 3 to 4 Å of each crystal mix, which for a reactive metal can take up most or all of the contact, as that may be only 11 Å thick", "the search is short and can miss the lowest arrangement, and the barriers have no image lowering or band bending", "the k-mesh is shifted to leave out the zone's centre, so states at a band's very edge aren't sampled; a negative barrier means that the Fermi level lies in the band, and its size is rough", "VASP supplied the band edges' small steps from the k-mesh to the true extrema, and the spin–orbit shift"], "electron_barrier_eV": 4.32, "hole_barrier_eV": 0.98, "hse06_band_gap_eV": 5.3, "interface_energy_J_per_m2": 3.02, "interface_energy_with_no_reservoir_J_per_m2": 3.02, "values_are": "means over the cells", "cells_without_a_result": 0, "barrier_standard_error_eV": 0.14, "barrier_standard_error_is": "from the 0.14 eV by which such a contact's cells usually scatter", "chemical_potentials_against_the_elements_eV": {"C": 0.0, "Mg": 0.0}, "cells": [{"contact_face": "(10-10)", "contact_strains_percent": [5.5, -2.3], "area_angstrom2": 50.7, "formula": "C176Mg30", "electron_barrier_eV": 4.32, "hole_barrier_eV": 0.98, "interface_energy_J_per_m2": 3.02, "k_mesh": [6, 4, 1], "largest_force_eV_per_angstrom": 0.29, "relaxation_settled": true, "thickest_mixed_layer_angstrom": 0.0, "contact_atoms": 30, "contact_atoms_over_3.6_angstrom_from_the_semiconductors": 18, "structure_from_the_learned_potential": {"lattice_angstrom": [[5.035, 0.0, 0.0], [0.0, 10.071, 0.0], [-2.526, -1.68, 32.472]], "species": ["Mg", "Mg", "Mg", "Mg", "Mg", "Mg", "Mg", "Mg", "Mg", "C", "C", "C", "C", "C", "C", "C", "C", "C", "C", "C", "C", "C", "C", "C", "C", "C", "C", "C", "C", "C", "C", "C", "C", "C", "C", "C", "C", "C", "C", "C", "C", "C", "C", "C", "C", "C", "C", "C", "C", "C", "C", "C", "C", "C", "C", "C", "C", "C", "C", "C", "C", "C", "C", "C", "C", "C", "C", "C", "C", "C", "C", "C", "C", "C", "C", "C", "C", "C", "C", "C", "C", "C", "C", "C", "C", "C", "C", "C", "C", "C", "C", "C", "C", "C", "C", "C", "C", "C", "C", "C", "C", "C", "C", "C", "C", "C", "C", "C", "C", "C", "C", "C", "C", "C", "C", "C", "C", "C", "C", "C", "C", "C", "C", "C", "C", "C", "C", "C", "C", "C", "C", "C", "C", "C", "C", "C", "C", "C", "C", "C", "C", "C", "C", "C", "C", "C", "C", "C", "C", "C", "C", "C", "C", "C", "C", "C", "C", "C", "C", "C", "C", "C", "C", "C", "C", "C", "C", "C", "C", "C", "C", "C", "C", "C", "C", "C", "C", "C", "C", "C", "C", "C", "C", "C", "C", "Mg", "Mg", "Mg", "Mg", "Mg", "Mg", "Mg", "Mg", "Mg", "Mg", "Mg", "Mg", "Mg", "Mg", "Mg", "Mg", "Mg", "Mg", "Mg", "Mg", "Mg"], "cartesian_positions_angstrom": [[5.034, 4.172, -12.919], [5.035, 0.865, -12.924], [5.034, 7.544, -12.81], [2.517, 4.145, -10.886], [2.516, 0.892, -10.882], [2.519, 7.554, -10.595], [5.031, 9.404, -10.219], [5.035, 5.681, -10.206], [5.036, 2.518, -10.054], [1.649, 3.782, -8.862], [3.392, 3.786, -8.861], [1.648, 1.262, -8.862], [1.681, 8.821, -8.868], [3.386, 1.267, -8.862], [3.353, 8.817, -8.86], [1.681, 6.301, -8.873], [3.353, 6.296, -8.865], [1.355, 2.522, -8.032], [1.358, 0.008, -8.03], [3.682, 7.556, -8.038], [3.678, 2.526, -8.031], [1.36, 7.557, -8.037], [1.36, 5.042, -8.037], [3.676, 0.012, -8.037], [3.676, 5.042, -8.029], [5.038, 7.559, -7.218], [-0.004, 10.076, -7.209], [5.035, 2.523, -7.199], [5.037, 5.05, -7.213], [2.518, 2.525, -7.029], [2.516, 5.036, -7.028], [2.521, 7.56, -7.029], [2.522, 0.013, -7.028], [5.035, 8.818, -6.286], [5.035, 1.265, -6.277], [5.038, 3.789, -6.283], [5.038, 6.302, -6.282], [2.516, 8.82, -6.18], [2.513, 1.266, -6.178], [2.518, 3.782, -6.179], [2.52, 6.298, -6.181], [1.245, 8.818, -5.339], [1.246, 3.783, -5.336], [3.786, 1.261, -5.341], [3.79, 8.815, -5.342], [1.245, 1.27, -5.334], [3.789, 6.298, -5.341], [1.25, 6.298, -5.337], [3.79, 3.781, -5.34], [1.245, 7.56, -4.447], [1.244, 10.079, -4.45], [3.793, 2.52, -4.452], [1.247, 5.039, -4.446], [3.792, 5.041, -4.449], [1.244, 2.528, -4.446], [3.789, 7.556, -4.449], [3.788, 10.074, -4.449], [2.518, 7.553, -3.561], [2.518, 0.0, -3.561], [2.518, 2.518, -3.561], [2.518, 5.036, -3.561], [0.0, 7.553, -3.561], [0.0, 0.0, -3.561], [0.0, 2.518, -3.561], [5.036, 5.036, -3.561], [2.518, 8.812, -2.67], [2.518, 1.259, -2.67], [2.518, 3.777, -2.67], [2.518, 6.294, -2.67], [0.0, 8.812, -2.67], [0.0, 1.259, -2.67], [5.036, 3.777, -2.67], [5.036, 6.294, -2.67], [3.777, 6.294, -1.78], [3.777, 8.812, -1.78], [3.777, 1.259, -1.78], [3.777, 3.777, -1.78], [1.259, 6.294, -1.78], [1.259, 8.812, -1.78], [1.259, 1.259, -1.78], [1.259, 3.777, -1.78], [3.777, 7.553, -0.89], [3.777, 10.071, -0.89], [3.777, 2.518, -0.89], [3.777, 5.036, -0.89], [1.259, 7.553, -0.89], [1.259, 10.071, -0.89], [1.259, 2.518, -0.89], [1.259, 5.036, -0.89], [0.0, 5.036, 0.0], [0.0, 7.553, 0.0], [0.0, 0.0, 0.0], [0.0, 2.518, 0.0], [2.518, 5.036, 0.0], [2.518, 7.553, 0.0], [2.518, 0.0, 0.0], [2.518, 2.518, 0.0], [0.0, 6.294, 0.89], [0.0, 8.812, 0.89], [0.0, 1.259, 0.89], [5.036, 3.777, 0.89], [2.518, 6.294, 0.89], [2.518, 8.812, 0.89], [2.518, 1.259, 0.89], [2.518, 3.777, 0.89], [1.259, 3.777, 1.78], [1.259, 6.294, 1.78], [1.259, 8.812, 1.78], [1.259, 1.259, 1.78], [3.777, 3.777, 1.78], [3.777, 6.294, 1.78], [3.777, 8.812, 1.78], [3.777, 1.259, 1.78], [1.259, 5.036, 2.67], [1.259, 7.553, 2.67], [1.259, 0.0, 2.67], [1.259, 2.518, 2.67], [3.777, 5.036, 2.67], [3.777, 7.553, 2.67], [3.777, 0.0, 2.67], [3.777, 2.518, 2.67], [2.518, 2.518, 3.561], [2.518, 5.036, 3.561], [2.518, 7.553, 3.561], [2.518, 0.0, 3.561], [5.036, 2.518, 3.561], [5.036, 5.036, 3.561], [5.036, 7.553, 3.561], [0.0, 0.0, 3.561], [5.037, 6.294, 4.443], [5.034, 8.812, 4.448], [-0.006, 1.259, 4.447], [5.036, 3.777, 4.448], [2.514, 8.813, 4.453], [2.514, 1.26, 4.459], [2.514, 6.293, 4.452], [2.512, 3.778, 4.455], [1.246, 6.299, 5.337], [1.244, 8.816, 5.34], [3.788, 1.257, 5.342], [3.79, 6.288, 5.334], [3.786, 8.811, 5.339], [1.244, 3.775, 5.343], [1.238, 1.261, 5.345], [3.784, 3.774, 5.336], [1.237, 7.554, 6.225], [3.785, 2.52, 6.228], [3.781, 7.548, 6.223], [1.24, 2.52, 6.236], [1.236, 10.069, 6.232], [3.782, 0.002, 6.228], [1.24, 5.037, 6.223], [3.788, 5.029, 6.232], [2.509, 7.549, 7.068], [2.513, 10.074, 7.068], [2.516, 2.523, 7.068], [2.51, 5.033, 7.072], [5.029, 7.557, 7.169], [-0.011, 2.52, 7.178], [5.036, 5.038, 7.174], [-0.012, 0.001, 7.173], [2.507, 8.811, 7.907], [2.516, 6.296, 7.921], [2.507, 1.264, 7.919], [2.518, 3.774, 7.927], [-0.008, 8.815, 8.087], [5.029, 6.297, 8.088], [-0.002, 3.779, 8.108], [5.032, 1.263, 8.101], [1.347, 8.799, 8.915], [3.67, 8.81, 8.91], [3.677, 3.775, 8.925], [1.348, 6.295, 8.918], [3.677, 6.302, 8.926], [1.347, 1.256, 8.929], [3.673, 1.246, 8.921], [1.352, 3.783, 8.926], [3.373, 5.034, 9.742], [3.364, 10.059, 9.746], [1.664, 5.039, 9.748], [1.656, -0.012, 9.741], [3.395, 7.562, 9.76], [1.621, 7.547, 9.764], [3.351, 2.512, 9.763], [1.686, 2.518, 9.769], [-0.004, 5.991, 10.982], [5.03, 9.109, 10.986], [5.031, 2.498, 11.249], [2.518, 4.127, 11.571], [2.514, 0.88, 11.583], [2.513, 7.535, 11.799], [5.031, 4.233, 13.755], [5.028, 0.802, 13.77], [5.027, 7.542, 13.802], [2.513, 2.521, 14.236], [2.512, 5.848, 14.321], [2.51, 9.233, 14.312], [5.028, 2.538, 16.38], [5.028, 5.865, 16.426], [5.027, 9.208, 16.418], [2.51, 4.196, 16.957], [2.51, 7.529, 16.971], [2.51, 0.851, 16.904], [5.026, 4.217, 19.086], [5.027, 7.519, 19.099], [5.028, 0.843, 18.983]]}, "structure_relaxed_in_r2scan": {"lattice_angstrom": [[5.035, 0.0, 0.0], [0.0, 10.071, 0.0], [-2.524, -1.666, 32.504]], "species": ["Mg", "Mg", "Mg", "Mg", "Mg", "Mg", "Mg", "Mg", "Mg", "C", "C", "C", "C", "C", "C", "C", "C", "C", "C", "C", "C", "C", "C", "C", "C", "C", "C", "C", "C", "C", "C", "C", "C", "C", "C", "C", "C", "C", "C", "C", "C", "C", "C", "C", "C", "C", "C", "C", "C", "C", "C", "C", "C", "C", "C", "C", "C", "C", "C", "C", "C", "C", "C", "C", "C", "C", "C", "C", "C", "C", "C", "C", "C", "C", "C", "C", "C", "C", "C", "C", "C", "C", "C", "C", "C", "C", "C", "C", "C", "C", "C", "C", "C", "C", "C", "C", "C", "C", "C", "C", "C", "C", "C", "C", "C", "C", "C", "C", "C", "C", "C", "C", "C", "C", "C", "C", "C", "C", "C", "C", "C", "C", "C", "C", "C", "C", "C", "C", "C", "C", "C", "C", "C", "C", "C", "C", "C", "C", "C", "C", "C", "C", "C", "C", "C", "C", "C", "C", "C", "C", "C", "C", "C", "C", "C", "C", "C", "C", "C", "C", "C", "C", "C", "C", "C", "C", "C", "C", "C", "C", "C", "C", "C", "C", "C", "C", "C", "C", "C", "C", "C", "C", "C", "C", "C", "Mg", "Mg", "Mg", "Mg", "Mg", "Mg", "Mg", "Mg", "Mg", "Mg", "Mg", "Mg", "Mg", "Mg", "Mg", "Mg", "Mg", "Mg", "Mg", "Mg", "Mg"], "cartesian_positions_angstrom": [[5.04, 4.152, -12.924], [5.04, 0.858, -12.938], [5.04, 7.534, -12.856], [2.523, 4.126, -10.903], [2.523, 0.887, -10.903], [2.522, 7.542, -10.587], [5.041, 9.412, -10.161], [5.041, 5.664, -10.152], [5.04, 2.506, -10.028], [1.662, 3.768, -8.858], [3.384, 3.768, -8.858], [1.664, 1.249, -8.859], [1.691, 8.806, -8.847], [3.383, 1.247, -8.857], [3.356, 8.803, -8.849], [1.69, 6.287, -8.841], [3.356, 6.285, -8.846], [1.358, 2.508, -8.018], [1.357, -0.002, -8.023], [3.684, 7.545, -8.022], [3.686, 2.508, -8.017], [1.351, 7.549, -8.024], [1.363, 5.02, -8.02], [3.686, -0.006, -8.022], [3.685, 5.021, -8.022], [5.036, 7.539, -7.212], [0.004, 10.064, -7.204], [5.04, 2.517, -7.197], [5.041, 5.031, -7.208], [2.521, 2.513, -7.023], [2.525, 5.026, -7.022], [2.516, 7.55, -7.023], [2.521, 0.003, -7.027], [5.04, 8.8, -6.289], [5.036, 1.255, -6.285], [5.038, 3.775, -6.28], [5.036, 6.284, -6.279], [2.519, 8.813, -6.178], [2.52, 1.254, -6.175], [2.523, 3.772, -6.173], [2.524, 6.288, -6.176], [1.246, 8.81, -5.341], [1.249, 3.768, -5.336], [3.793, 1.253, -5.338], [3.794, 8.811, -5.345], [1.246, 1.256, -5.339], [3.792, 6.291, -5.334], [1.251, 6.29, -5.34], [3.795, 3.768, -5.333], [1.245, 7.55, -4.451], [1.247, 10.067, -4.449], [3.792, 2.508, -4.446], [1.246, 5.031, -4.45], [3.789, 5.031, -4.448], [1.243, 2.512, -4.446], [3.79, 7.555, -4.451], [3.788, 10.064, -4.448], [2.518, 7.553, -3.561], [2.518, 0.0, -3.561], [2.518, 2.518, -3.561], [2.518, 5.036, -3.561], [0.0, 7.553, -3.561], [0.0, 0.0, -3.561], [0.0, 2.518, -3.561], [5.036, 5.036, -3.561], [2.518, 8.812, -2.67], [2.518, 1.259, -2.67], [2.518, 3.777, -2.67], [2.518, 6.294, -2.67], [0.0, 8.812, -2.67], [0.0, 1.259, -2.67], [5.036, 3.777, -2.67], [5.036, 6.294, -2.67], [3.777, 6.294, -1.78], [3.777, 8.812, -1.78], [3.777, 1.259, -1.78], [3.777, 3.777, -1.78], [1.259, 6.294, -1.78], [1.259, 8.812, -1.78], [1.259, 1.259, -1.78], [1.259, 3.777, -1.78], [3.777, 7.553, -0.89], [3.777, 10.071, -0.89], [3.777, 2.518, -0.89], [3.777, 5.036, -0.89], [1.259, 7.553, -0.89], [1.259, 10.071, -0.89], [1.259, 2.518, -0.89], [1.259, 5.036, -0.89], [0.0, 5.036, 0.0], [0.0, 7.553, 0.0], [0.0, 0.0, 0.0], [0.0, 2.518, 0.0], [2.518, 5.036, 0.0], [2.518, 7.553, 0.0], [2.518, 0.0, 0.0], [2.518, 2.518, 0.0], [0.0, 6.294, 0.89], [0.0, 8.812, 0.89], [0.0, 1.259, 0.89], [5.036, 3.777, 0.89], [2.518, 6.294, 0.89], [2.518, 8.812, 0.89], [2.518, 1.259, 0.89], [2.518, 3.777, 0.89], [1.259, 3.777, 1.78], [1.259, 6.294, 1.78], [1.259, 8.812, 1.78], [1.259, 1.259, 1.78], [3.777, 3.777, 1.78], [3.777, 6.294, 1.78], [3.777, 8.812, 1.78], [3.777, 1.259, 1.78], [1.259, 5.036, 2.67], [1.259, 7.553, 2.67], [1.259, 0.0, 2.67], [1.259, 2.518, 2.67], [3.777, 5.036, 2.67], [3.777, 7.553, 2.67], [3.777, 0.0, 2.67], [3.777, 2.518, 2.67], [2.518, 2.518, 3.561], [2.518, 5.036, 3.561], [2.518, 7.553, 3.561], [2.518, 0.0, 3.561], [5.036, 2.518, 3.561], [5.036, 5.036, 3.561], [5.036, 7.553, 3.561], [0.0, 0.0, 3.561], [5.037, 6.294, 4.445], [5.038, 8.813, 4.445], [0.004, 1.258, 4.447], [5.037, 3.777, 4.447], [2.519, 8.812, 4.454], [2.518, 1.259, 4.457], [2.517, 6.294, 4.453], [2.518, 3.777, 4.456], [1.247, 6.3, 5.338], [1.247, 8.815, 5.338], [3.793, 1.263, 5.34], [3.79, 6.297, 5.336], [3.792, 8.811, 5.337], [1.246, 3.777, 5.342], [1.247, 1.258, 5.345], [3.791, 3.781, 5.339], [1.244, 7.557, 6.227], [3.795, 2.522, 6.228], [3.794, 7.554, 6.228], [1.247, 2.518, 6.233], [1.247, 10.069, 6.234], [3.797, 0.002, 6.224], [1.244, 5.04, 6.226], [3.792, 5.039, 6.229], [2.519, 7.547, 7.065], [2.525, 10.069, 7.068], [2.523, 2.514, 7.068], [2.517, 5.031, 7.067], [5.038, 7.556, 7.173], [0.0, 2.519, 7.179], [5.038, 5.034, 7.174], [0.001, 0.005, 7.176], [2.523, 8.804, 7.915], [2.515, 6.293, 7.919], [2.523, 1.258, 7.921], [2.519, 3.772, 7.92], [0.006, 8.816, 8.092], [5.033, 6.295, 8.088], [0.003, 3.776, 8.105], [5.042, 1.263, 8.106], [1.36, 8.807, 8.913], [3.687, 8.809, 8.912], [3.686, 3.775, 8.917], [1.349, 6.298, 8.912], [3.682, 6.298, 8.912], [1.357, 1.258, 8.917], [3.691, 1.257, 8.917], [1.354, 3.778, 8.919], [3.366, 5.034, 9.735], [3.368, 10.071, 9.737], [1.674, 5.038, 9.736], [1.68, 0.0, 9.735], [3.388, 7.554, 9.754], [1.648, 7.55, 9.756], [3.35, 2.514, 9.754], [1.693, 2.517, 9.754], [0.001, 5.987, 10.95], [5.039, 9.104, 10.946], [5.039, 2.516, 11.195], [2.52, 4.144, 11.592], [2.522, 0.879, 11.6], [2.52, 7.545, 11.825], [5.036, 4.249, 13.772], [5.038, 0.785, 13.801], [5.036, 7.545, 13.82], [2.518, 2.526, 14.291], [2.518, 5.847, 14.373], [2.519, 9.237, 14.363], [5.034, 2.546, 16.389], [5.034, 5.864, 16.437], [5.034, 9.205, 16.438], [2.516, 4.194, 16.987], [2.516, 7.529, 16.996], [2.516, 0.855, 16.934], [5.033, 4.22, 19.073], [5.033, 7.515, 19.089], [5.033, 0.848, 18.985]]}}], "run_times": ["structure search with the learned potential PET-MAD (206 atoms): 1,246 s on 16 vCPUs (AMD EPYC).", "r²SCAN relaxation in our DFT code (206 atoms): 316 s on 16 vCPUs (Intel Xeon).", "r²SCAN single point in our DFT code (206 atoms): 587 s on 16 vCPUs (Intel Xeon)."]}